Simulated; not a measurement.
{"fragment": "Al(N(CH3)2)3F", "formula": "AlC6H18N3F", "face": "RhAl(110)", "about": "Part of a network of reactions for the thermal atomic layer deposition of RhAl on itself. The slab was cut from the crystal at rev-vdW-DF2's lattice (a = 2.990 Å), and is 6.4 Å thick, with its lowest 50% of atoms held and Al and Rh outermost. In rev-vdW-DF2 it had the lowest surface energy of 8 endings of 5 low-index faces that aren't polar, each in its smallest cell, at chemical potentials midway between those of the film's equilibria with its two neighbouring solids. In rev-vdW-DF2's tests of this slab with Cl, CO and an adatom, a finer k-mesh than the energies' moved an energy of adsorption by up to 0.04 eV (2.3%), a wider cell (where the site was the same) by 0.009 eV (0.5%), and more held layers by 0.06 eV (3.7%), where the percentages are of those energies' mean size.", "method": "Plane-wave PAW DFT. rev-vdW-DF2 made the structures and vibrations, from starts that learned potentials proposed, and r²SCAN+rVV10, optB88-vdW and RPBE are single points on those structures. optB88-vdW is close kin to rev-vdW-DF2, so their agreement shows little, and RPBE has no dispersion, so it binds large fragments too weakly. A star marks what is adsorbed. Each fragment is alone in its cell on a clean face, where a film that grows is crowded and rough. Energies are electronic, with no zero-point energy unless they say so. The slab is Al56Rh56, with its lowest 56 atoms held, in a cell of 1.77 nm² by 25 Å, with a dipole correction. Its k-mesh is 2×2 shifted for structures and 2×2 shifted for energies, which are extrapolated from a Gaussian smearing of 0.2 eV. Each energy had a search for lower electronic states. rev-vdW-DF2's also tested for a magnet, and the other methods have spin only where it found one. Free molecules and solids were relaxed in rev-vdW-DF2 too, in cells and meshes of their own, and each method has one cutoff for them and the slab. Atoms count as bonded within 1.22 times the sum of their covalent radii plus 0.1 Å, and hollows of different stacking aren't told apart. Wavenumbers are with the slab held still, so by the reduced mass the stretch of a bond to one of its atoms is too low, by up to about half where that atom is much the lighter.", "search": "The learned potential PET-MAD relaxed 112 starts, which were made by docking it at random sites. It then tried 96 changes to the lowest. Another learned potential relaxed 144 more starts. DFT relaxed 4 of the proposed structures.", "known_errors": ["Against 9 binding energies of H, O and small molecules on Ru, Rh and Ir, derived from measurements, the mean absolute error was 0.33 eV (29% of the mean size) in rev-vdW-DF2, 0.49 (43%) in r²SCAN+rVV10, 0.33 (29%) in optB88-vdW and 0.29 (25%) in RPBE. In rev-vdW-DF2, all of them were too strong. RPBE's error is mostly that of NH₃ and two alkanes, which it binds too weakly or not at all. In rev-vdW-DF2, 7 differences between them of over 0.2 eV (0.61 on average) were 25% off, and 100% had the right sign. So rev-vdW-DF2 missed our pass mark (0.2 eV and 25%, with differences under 50% off and 85% right in sign). Trends between faces are barely tested. No measured case had a halogen, a precursor or a large ligand, or was on Mo or a compound.", "In all 26 whole reactions that were checked against tabulated enthalpies (of metal halides, carbonyls and RuO₄), all four methods put the way from the gaseous precursor to the film too far uphill, by a mean 1.6 to 1.9 eV a molecule (47% to 57% of the mean size). Their spread doesn't show this error, and how it's shared among the steps is unknown.", "A random 75 early fragments were searched again, about three times as hard and from another seed. In rev-vdW-DF2 that found a state over 0.1 eV lower (3% of a mean formation energy) in 6 of them, by at most 0.8 eV. The larger ones among them had had about 50 to 65 starts on PET-MAD, where later ones have 112."], "first_starts_that_became_something_else_on_PET-MAD": {"Al(N(CH3)2)3* + F*": 6, "Al(N(CH3)2)2F* + N(CH3)2*": 2}, "formation_energy_eV": {"reaction": "Al(solid) + 6 CH4(g) + 3 NH3(g) + HF(g) → Al(N(CH3)2)3F* + 8 H2(g)", "rev-vdW-DF2": 1.04, "r²SCAN+rVV10": 1.35, "optB88-vdW": 0.47, "RPBE": 5.17, "range": "4.70 eV, 234% of their mean size (0.88 eV without RPBE)", "signs": "agree"}, "in_rev-vdW-DF2": {"bonded": "Al to 2 Al and 1 Rh; N to 1 Rh; N to 1 Al (×2)", "bonds_to_the_slab_Å": {"Al1–Rh(s)": [3.11], "Al1–Al(s)": [3.11, 3.12], "N6–Rh(s)": [2.34], "N15–Al(s)": [2.06], "N24–Al(s)": [2.06]}, "own_bonds_Å": {"Al1–N6": 1.9, "C2–N6": 1.48, "N6–C7": 1.48, "Al1–N15": 1.94, "C11–N15": 1.49, "N15–C16": 1.49, "Al1–N24": 1.94, "C20–N24": 1.49, "N24–C25": 1.49, "Al1–F29": 1.69}, "bader_charge_e": -0.82, "bader_charges_e": {"Al1": 2.46, "C2": 0.27, "N6": -1.25, "C7": 0.27, "C11": 0.28, "N15": -1.48, "C16": 0.27, "C20": 0.27, "N24": -1.48, "C25": 0.27, "F29": -0.87}, "work_function_eV": {"clean": 5.02, "with_it": 4.48}, "d_band_centre_of_the_bonded_atoms_when_clean_eV": -1.62, "largest_move_of_a_slab_atom_Å": 0.3, "poses_and_their_eV_above_it_on_the_structures_mesh": [["Al to 2 Al and 1 Rh; N to 1 Rh; N to 1 Al (×2)", 0.0], ["N to 1 Al; N to 1 Rh; F to 1 Al", 0.17], ["Al to 1 Al; N to 1 Rh (×2); N to 1 Al", 0.21], ["Al to 1 Al; N to 1 Rh (×2); F to 1 Al", 0.26]], "structure_Å": "Al1 0.00 0.00 2.86; C2 0.43 -2.79 2.80; H3 1.07 -3.64 2.49; H4 0.38 -2.80 3.90; H5 -0.57 -2.97 2.39; N6 1.01 -1.52 2.31; C7 2.39 -1.54 2.85; H8 2.98 -0.69 2.51; H9 2.37 -1.56 3.95; H10 2.90 -2.46 2.51; C11 0.15 2.86 2.96; H12 0.73 3.77 2.73; H13 0.07 2.74 4.05; H14 -0.85 3.00 2.53; N15 0.83 1.68 2.35; C16 2.23 1.73 2.84; H17 2.61 2.77 2.78; H18 2.31 1.40 3.89; H19 2.89 1.12 2.20; C20 -2.64 1.05 2.86; H21 -3.71 0.89 2.68; H22 -2.36 1.96 2.31; H23 -2.47 1.20 3.94; N24 -1.87 -0.13 2.36; C25 -2.52 -1.32 2.96; H26 -3.61 -1.23 2.87; H27 -2.24 -2.24 2.43; H28 -2.26 -1.42 4.03; F29 0.00 0.01 4.55; Al(s) -1.77 -0.18 0.30; Al(s) 0.73 1.60 0.29; Rh(s) 0.74 -1.07 0.03"}, "run_times": ["a search for a fragment's poses with the learned potential PET-MAD (141 atoms): 1,414 s on 16 vCPUs (Intel Xeon).", "relaxations with a learned potential, and not DFT (141 atoms): 30 s on one shared H100.", "rev-vdW-DF2 relaxation of a slab, 5 runs (112 to 141 atoms): 67 to 605 s each on 16 vCPUs (AMD EPYC, Intel Xeon).", "rev-vdW-DF2 single point on a slab, with a search for lower electronic states, 3 runs (112 to 141 atoms): 44 to 496 s each on 16 vCPUs (AMD EPYC).", "r²SCAN+rVV10 single point on a slab, with a search for lower electronic states, 2 runs (112 to 141 atoms): 192 to 207 s each on 16 vCPUs (AMD EPYC).", "optB88-vdW single point on a slab, with a search for lower electronic states, 2 runs (112 to 141 atoms): 58 to 73 s each on 16 vCPUs (AMD EPYC, Intel Xeon).", "RPBE single point on a slab, with a search for lower electronic states, 2 runs (112 to 141 atoms): 45 to 55 s each on 16 vCPUs (AMD EPYC).", "rev-vdW-DF2 force constants of an adsorbate by finite differences in the DFT code, 5 runs (141 atoms): 1,024 to 2,132 s each on 16 vCPUs (AMD EPYC, Intel Xeon)."]}